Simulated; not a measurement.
{"formula": "PbGe4Se5", "space_group": "C2/m", "property": "Bader charges", "method": {"name": "r²SCAN, with Bader's analysis of the density", "program": "our DFT code", "known_error": "In our tests on over 100 crystals, our DFT code's and VASP's mean charges of an element differed by 0.01 e in the median, and by about 0.3 e at most, in perchlorates, where our DFT code's match a calculation with all the electrons."}, "notes": ["Sites are numbered by element in the order of the structure's list, and are given only where an element's atoms differ by 0.05 e or more.", "A Bader charge is not an oxidation state: in a salt it's usually smaller, and in an alloy it also counts how the atoms share the space.", "Our own script averages the atoms' charges, and gives any maximum of the density on a bond between two like atoms of a non-metal or metalloid to those atoms.", "The values leave out spin–orbit coupling.", "The remaining notes are on the crystal's structure and ground state.", "Without spin–orbit coupling, the gap in r²SCAN of a compound of Pb, Bi or Po can be far wider than the real one, as it is in PbTe and Bi₂Te₃.", "With spin–orbit coupling a gap in r²SCAN is usually too narrow, so it needn't be nearer the real one than the gap without."], "values": {"mean_charges_e": {"Pb": 0.92, "Ge": 0.73, "Se": -0.77}, "charges_of_unlike_sites_e": {"Se1": -0.72, "Se2": -0.76, "Se3": -0.79}, "mean_basin_volumes_Å3": {"Pb": 24.6, "Ge": 18.6, "Se": 27.7}}, "structure": {"cell": {"a": 13.509, "b": 4.048, "c": 10.002, "beta": 119.61}, "sites": [["Pb", "2a", 0, 0, 0], ["Ge", "4i", 0.1945, 0, 0.7932], ["Ge", "4i", 0.3948, 0, 0.5907], ["Se", "2c", 0, 0, 0.5], ["Se", "4i", 0.2051, 0, 0.3157], ["Se", "4i", 0.3888, 0, 0.1072]], "relaxed_in": "r²SCAN", "starting_structure": "a calculated one from the Alexandria database"}, "ground_state": {"method": "r²SCAN", "program": "our DFT code", "energy_above_hull_meV_per_atom": 105, "magnetic_order": "none"}, "run_times": {"this_property": ["Our DFT code, r²SCAN single point with Bader charges (10 atoms, 180 k-points): 38 s on 4 vCPUs (Intel Xeon)."]}}